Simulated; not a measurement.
{"formula": "AgPdO2", "space_group": "Pmna", "property": "magnetic ground state among collinear orders", "method": {"name": "r²SCAN", "program": "dft", "known_error": "On insulators without a U in our tests, it told rightly whether a magnet has a net moment or is an antiferromagnet in 124 of 135, missed measured ordered moments by 0.4 μB on average, and gave an order to 9 of 22 that really have none. Its competing phases and elements may have used any of our builds. Put on one zero, their energies agreed within 0.13 meV per atom in nine of ten, but about one magnetic run in fifty ended in another state."}, "notes": ["The moments are spins alone, and a site's is that within a sphere whose radius is about 0.4 of its atom's shortest bond."], "caution": "Some of these results are doubtful; see the notes after them.", "structure": {"cell": {"a": 5.464, "b": 4.463, "c": 4.418}, "sites": [["Ag", "2a", 0, 0, 0], ["Pd", "2c", 0.5, 0.5, 0], ["O", "4g", 0.25, 0.2763, 0.25]], "relaxed_in": "r²SCAN", "starting_structure": "a calculated one from the Alexandria database"}, "values": {"magnetic_order": "antiferromagnetic", "kind_of_order_is_decided_in_this_method": true, "net_moment_μB_per_formula_unit": 0.0, "site_moments_μB": {"Ag": [0.26, -0.26]}, "list_of_orders": [{"order": "the ground state's order (spins opposed in all of the Ag–Ag pairs at 3.51 Å, none at 4.42 Å and all at 4.46 Å)", "energy_meV_per_magnetic_atom": -17.1}, {"order": "spins opposed in all of the Ag–Ag pairs at 3.51 Å, none at 4.42 Å and none at 4.46 Å", "energy_meV_per_magnetic_atom": -5.7}, {"order": "spins opposed in none of the Ag–Ag pairs at 3.51 Å, none at 4.42 Å and all at 4.46 Å", "energy_meV_per_magnetic_atom": -3.7}, {"order": "spins opposed in half of the Ag–Ag pairs at 3.51 Å, all at 4.42 Å and all at 4.46 Å", "energy_meV_per_magnetic_atom": -3.5}, {"order": "no moments", "energy_meV_per_magnetic_atom": 0}]}, "ground_state": {"method": "r²SCAN", "program": "dft", "energy_above_hull_meV_per_atom": 52}, "notes_on_the_results": {"notes": ["By their coarse meshes of k-points, the list's energies can be several meV off.", "The crystal lies 52 meV per atom above another structure of this formula, one from the Materials Project in space group P2/m.", "Spins are opposed in all of the Ag–Ag pairs at 3.51 Å and in none at 4.42 Å. The spins form alternating (210) layers, 2.3 Å apart.", "This is the lowest state found from ten collinear starts. The list's distances and energies, per Ag, are from rougher runs with fewer k-points, on the structure relaxed from parallel spins. With the full k-points, and relaxed only where that promised a gain, this state lies 15.6 meV per Ag below the state without moments. Relaxing this order promised next to no gain, so its structure is the one to which the parallel start relaxed. The list leaves out further states, from −3.4 up.", "In r²SCAN, a gap as narrow as this crystal's is often half the real one, or less."]}}